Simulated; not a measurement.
{"formula": "La5Al2Ge", "space_group": "I4/mcm", "property": "plasma frequency and Fermi velocity", "method": {"name": "r²SCAN", "program": "The DFT code and BoltzTraP2 26.3.1", "known_error": "In our tests on 28 metals, its plasma frequencies missed the measured ones by 13% in the median and were mostly too high, most of all in the magnets Fe and FeSn, at 1.7 and 2.6 times the measured."}, "notes": ["BoltzTraP2 interpolated the bands from 726 irreducible k-points. The sums over the Fermi surface are at 300 K, without spin–orbit coupling. The plasma frequency is Drude's, unscreened. All electrons are taken to have one mean free path λ, which isn't calculated. Correlations that make electrons heavier are left out.", "These are the figures of the magnetic order that is given, and can change much with that order."], "caution": "The crystal's structure or ground state is in some doubt; see the notes after the results.", "structure": {"cell": {"a": 8.584, "c": 13.017}, "sites": [["La", "4c", 0, 0, 0], ["La", "16l", 0.1739, 0.6739, 0.1537], ["Al", "8h", 0.3834, 0.8834, 0], ["Ge", "4a", 0, 0, 0.25]], "relaxed_in": "r²SCAN", "starting_structure": "a calculated one from the Alexandria database"}, "values": {"plasma_frequency_eV": 1.93, "rms_fermi_velocity_1e5_m_per_s": 2.34, "resistivity_times_mean_free_path_1e-16_ohm_m2": 33.4, "lowest_plasma_frequency_eV": 1.63, "highest_plasma_frequency_eV": 2.42, "resistivity_times_mean_free_path_along_best_axis_1e-16_ohm_m2": 22.9, "resistivity_times_mean_free_path_along_worst_axis_1e-16_ohm_m2": 43.2, "spin_polarisation_of_current_percent": 15}, "ground_state": {"method": "r²SCAN", "program": "dft", "energy_above_hull_meV_per_atom": 36, "magnetic_order": "ferrimagnetic", "kind_of_order_is_decided_in_this_method": false}, "notes_on_the_results": {"notes": ["The plasma frequency is 1.63 eV in the ab plane and 2.42 along c, with a root mean square of 1.93.", "The resistivity times λ is 43.2 × 10⁻¹⁶ Ω m² in the ab plane and 22.9 along c, with a harmonic mean of 33.4.", "The mean plasma frequency is 1.46 eV for the majority spin and 1.26 eV for the minority spin, which add in squares. In these sums the two spins have 0.44 and 0.34 states per eV and atom, with root-mean-square velocities of 2.36 and 2.32 × 10⁵ m/s. With one relaxation time, the current's spin polarisation is 15%, in favour of the majority spin.", "The remaining notes are on the crystal's structure and ground state.", "The magnetic order is undecided, since the lowest states are too close to rank with confidence. DFT often gives a metal weak moments that the real one lacks, so this one's may not be real."]}, "run_times": {"this_property": ["r²SCAN single point with band energies, 9 runs (16 atoms, 200 k-points, spin-polarised): from 52 s (bands at 50 k-points) to 3.1 min (bands at 726 k-points) on 16 vCPUs (AMD EPYC), summing to 16 min.", "BoltzTraP2, band interpolation and Boltzmann transport, 5 runs (16 atoms): from 5 s (21 bands, 27 irreducible k-points) to 15 s (22 bands, 726 irreducible k-points) on 4 vCPUs (AMD EPYC), summing to 41 s.", "Together these used 4.3 vCPU-hours."]}}